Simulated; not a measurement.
{"formula": "NiMn2O6", "space_group": "P-31m", "property": "phonon spectrum", "method": {"name": "harmonic phonons by finite displacements in r²SCAN+U", "program": "The DFT code for the forces and phonopy 4.13 for the interpolation, with our own scripts for the force constants and sums", "known_error": "In our tests on crystals that r²SCAN makes magnetic metals, the highest optical frequency at Γ, without any longitudinal shift, was typically 4% from the measured one and at worst 19% (12 crystals), but it gave a stable ferromagnet (hcp Co) a large imaginary mode in two programs."}, "notes": ["The force constants are from frozen waves at 4 distinct wavevectors, on a superlattice that is at least 8 Å across.", "The electrons are smeared by 0.15 eV, which weakens any anomaly that comes from the Fermi surface.", "On a superlattice under 10 Å across the displacements may be off by 5% or more, since it has few of the long waves on which they rest.", "The sums over the modes are given whether or not the crystal survives to each temperature, and leave out anharmonicity, thermal expansion, the electrons' part and the spins' part.", "The forces are those of its calculated ferrimagnetic order at 0 K.", "The k-points can move a metal's low modes far: in our tests a denser mesh raised one by half in one metal, and made a large imaginary one real in another.", "An instability that the Fermi surface causes between the calculated wavevectors could be missed, as could a weak one to a uniform strain.", "The Debye temperature is that of a Debye spectrum with the same mean frequency, and can lie far from the usual one, which rests on the sound waves.", "The dispersion's lines are in the reciprocal axes of the conventional cell, and run from Γ up to the wave that doubles the primitive cell. A point with * is interpolated, which is least sure for the lowest branches, and can make a real mode imaginary. On a superlattice under 10 Å across, a low mode with * can be off by half or more, as one was in our test of HfVGe.", "The remaining notes are on the crystal's structure and ground state.", "r²SCAN+U can choose the wrong magnetic order, or give one to a crystal that really has none."], "caution": "Some of these results are doubtful; see the notes after them.", "structure": {"cell": {"a": 4.875, "c": 4.136}, "sites": [["Ni", "1a", 0, 0, 0], ["Mn", "2d", "1/3", "2/3", 0.5], ["O", "6k", 0.3525, 0, 0.257]], "relaxed_in": "r²SCAN+U (U = 2.4 eV on Ni and 1.7 eV on Mn)", "starting_structure": "a calculated one from the Open Quantum Materials Database"}, "values": {"has_imaginary_modes": false, "highest_frequency_cm-1": 680, "optical_frequencies_at_gamma_cm-1": [210, 213, 213, 227, 227, 231, 295, 295, 336, 345, 345, 390, 488, 501, 501, 531, 531, 549, 559, 559, 571, 571, 616, 680], "frequencies_at_zone_boundary_cm-1": {"A": [106, 106, 173, 188, 188, 200, 241, 247, 247, 332, 357, 360, 360, 381, 381, 501, 501, 521, 521, 521, 533, 533, 549, 607, 634, 634, 636], "L": [124, 159, 176, 178, 189, 225, 229, 237, 256, 305, 320, 332, 347, 369, 390, 497, 500, 505, 523, 526, 530, 554, 555, 563, 634, 638, 654], "M": [141, 147, 150, 183, 201, 203, 243, 254, 265, 288, 301, 343, 346, 350, 357, 493, 523, 525, 529, 531, 538, 555, 562, 568, 582, 634, 654]}, "dispersion_cm-1": {"(ζ, 0, 0)": {"ζ = 0": [0, 0, 0, 210, 213, 213, 227, 227, 231, 295, 295, 336, 345, 345, 390, 488, 501, 501, 531, 531, 549, 559, 559, 571, 571, 616, 680], "ζ = 1/4*": [77, 90, 152, 195, 206, 215, 220, 227, 242, 311, 314, 329, 331, 349, 378, 489, 513, 515, 531, 531, 542, 558, 562, 573, 573, 619, 671], "ζ = 1/2": [141, 147, 150, 183, 201, 203, 243, 254, 265, 288, 301, 343, 346, 350, 357, 493, 523, 525, 529, 531, 538, 555, 562, 568, 582, 634, 654]}, "(ζ, ζ, 0)": {"ζ = 0": [0, 0, 0, 210, 213, 213, 227, 227, 231, 295, 295, 336, 345, 345, 390, 488, 501, 501, 531, 531, 549, 559, 559, 571, 571, 616, 680], "ζ = 1/3*": [161, 161, 166, 185, 185, 190, 221, 276, 276, 301, 301, 337, 340, 340, 365, 490, 524, 524, 530, 535, 535, 549, 549, 585, 590, 642, 642], "ζ = 1/2": [141, 147, 150, 183, 201, 203, 243, 254, 265, 288, 301, 343, 346, 350, 357, 493, 523, 525, 529, 531, 538, 555, 562, 568, 582, 634, 654]}, "(0, 0, ζ)": {"ζ = 0": [0, 0, 0, 210, 213, 213, 227, 227, 231, 295, 295, 336, 345, 345, 390, 488, 501, 501, 531, 531, 549, 559, 559, 571, 571, 616, 680], "ζ = 1/4*": [67, 67, 110, 186, 186, 209, 236, 267, 267, 305, 305, 336, 373, 373, 375, 496, 496, 504, 534, 534, 535, 535, 547, 610, 610, 612, 660], "ζ = 1/2": [106, 106, 173, 188, 188, 200, 241, 247, 247, 332, 357, 360, 360, 381, 381, 501, 501, 521, 521, 521, 533, 533, 549, 607, 634, 634, 636]}}, "density_of_states": {"bin_width_cm-1": 40, "percent_of_modes": [0, 1, 2, 5, 9, 9, 7, 7, 11, 5, 1, 0, 10, 20, 4, 5, 5]}, "mean_frequency_cm-1": 387, "mean_frequency_by_element_cm-1": {"Ni": 215, "Mn": 290, "O": 449}, "debye_temperature_of_the_mean_frequency_K": 743, "widest_gap_cm-1": 65, "branch_groups": [{"branches": 15, "range_cm-1": [0, 421], "kinetic_energy_percent": {"O": 46, "Mn": 34, "Ni": 20}}, {"branches": 12, "range_cm-1": [486, 680], "kinetic_energy_percent": {"O": 92}}], "zero_point_energy_meV_per_atom": 72.1, "vibrational_free_energy_meV_per_atom": {"50 K": 72, "100 K": 71, "200 K": 65, "298 K": 52, "600 K": -23, "1000 K": -177}, "vibrational_entropy_J_per_K_mol_atoms": {"50 K": 0.5, "100 K": 2.8, "200 K": 9.5, "298 K": 16.0, "600 K": 30.7, "1000 K": 42.8}, "isochoric_heat_capacity_J_per_K_mol_atoms": {"50 K": 1.4, "100 K": 5.9, "200 K": 13.9, "298 K": 18.4, "600 K": 23.0, "1000 K": 24.2}, "isochoric_specific_heat_at_298_K_J_per_g_K": 0.627, "mean_on_site_force_constant_N_per_m": {"Ni": 177, "Mn": 326, "O": 212}, "rms_displacement_along_one_axis_at_298_K_Å": {"Ni": 0.063, "Mn": 0.061, "O": 0.075}, "rms_displacement_along_one_axis_at_0_K_Å": {"Ni": 0.038, "Mn": 0.037, "O": 0.054}, "rms_displacement_by_axis_at_298_K_Å": {"Ni": {"c": 0.067, "perpendicular to c": 0.061}, "Mn": {"c": 0.064, "perpendicular to c": 0.06}, "O": {"c": 0.082, "perpendicular to c": 0.071}}}, "ground_state": {"method": "r²SCAN+U", "program": "dft", "energy_above_hull_meV_per_atom": 139, "magnetic_order": "ferrimagnetic"}, "notes_on_the_results": {"notes": ["The zone's boundary is listed only where a wave doubles the cell. The softest mode there has 65% of its kinetic energy on Mn and 35% on O, and moves the atoms mostly perpendicular to c. Mn moves furthest.", "It's calculated as a metal, without LO–TO splitting, so if the real crystal has a gap, the top of each band of modes may be too low.", "The remaining notes are on the crystal's structure and ground state.", "Another structure of this formula, one from the Materials Project in space group Cmce, lies 8 meV per atom below the crystal.", "The Ni and Mn ions lie on a symmetry axis and, by a rough count from the net moment, may have their d level partly filled, and no run started from a Jahn–Teller distortion that alternates from ion to ion. So r²SCAN+U could have missed a gap that needs such a distortion, or an order of the orbitals or charges.", "The crystal comes out as a metal with its U, which suits insulators: a U favours moments, and an order of charges or orbitals that would open a gap can be missed."]}, "run_times": {"this_property": ["r²SCAN+U single point (9 atoms, 768 k-points, spin-polarised): 27 s on 4 vCPUs (Intel Xeon).", "r²SCAN+U single point, 28 runs (spin-polarised): from 40 s (9 atoms, 768 k-points) to 3.3 min (18 atoms, 384 k-points) on 16 vCPUs (Intel Xeon), summing to 35 min.", "phonopy, phonon spectrum and thermal properties from given force constants (9 atoms): 2 s on 4 vCPUs (AMD EPYC).", "phonopy, phonon density of states from given force constants (9 atoms): 2 s on 4 vCPUs (AMD EPYC).", "phonopy, phonon dispersion from given force constants (9 atoms): 2 s on 4 vCPUs (AMD EPYC).", "Together these used 9.4 vCPU-hours."]}}